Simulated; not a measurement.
{"formula": "Ca2CuTaO6", "space_group": "P2_1/m", "property": "band gap", "method": {"name": "HSE06, without phonons or spin–orbit coupling, but for the values that name the coupling", "program": "dft", "known_error": "In our one test on a compound with trivalent Cu, Ag or Au, the mixed-valent AgO, HSE06's gap was a few tenths of an eV narrower than the measured one, though it often overstates other metals' gaps between d levels."}, "notes": ["If this gap lies between the filled and the empty d levels of Cu, HSE06 may overstate it, since in pyrite it sets such levels over 1 eV farther apart than GW does (Zhang and Jiang, 2021, Front. Chem. 9, 747972).", "HSE06's band edges were sought on its k-mesh, at points where the ground state's bands lie at or near their edges, and where its own levels pointed to a narrower gap. So a place that symmetry doesn't fix is usually taken from those bands, and is only rough.", "The change that spin–orbit coupling makes to the gap is from HSE06 made self-consistent with it.", "Coordinates of k are in the reciprocal axes of the conventional cell."], "caution": "The crystal's structure or ground state is in some doubt; see the notes after the results.", "values": {"band_gap_eV": 1.02, "gap_type": "indirect", "valence_top_at": "zone-boundary point k = (0.5, 0, 0)", "conduction_bottom_at": "Γ", "least_direct_gap_eV": 1.27, "least_direct_gap_at": "near k = (0.25, 0, −0.25)", "band_gap_with_spin_orbit_eV": 1.03, "least_direct_gap_with_spin_orbit_eV": 1.27}, "structure": {"cell": {"a": 5.526, "b": 7.495, "c": 5.807, "beta": 99.09}, "sites": [["Ca", "2e", 0.0077, 0.25, 0.5765], ["Ca", "2e", 0.5347, 0.25, 0.0559], ["Cu", "2a", 0, 0, 0], ["Ta", "2d", 0.5, 0, 0.5], ["O", "2e", 0.0997, 0.25, 0.979], ["O", "2e", 0.3965, 0.25, 0.4683], ["O", "4f", 0.2288, 0.5477, 0.6681], ["O", "4f", 0.2937, 0.5482, 0.1897]], "relaxed_in": "r²SCAN", "starting_structure": "a calculated one from the Alexandria database"}, "ground_state": {"method": "r²SCAN", "program": "dft", "energy_above_hull_meV_per_atom": 97, "band_gap_eV": 0.0, "band_gap_with_spin_orbit_eV": 0.0, "magnetic_order": "none"}, "notes_on_the_results": {"notes": ["The structure was relaxed as a metal's, since r²SCAN leaves it no gap.", "In hindsight, the test on AgO probably shows no error of HSE06's.", "The remaining notes are on the crystal's structure and ground state.", "The ground state's bands, in r²SCAN, touch or overlap only slightly, and that functional can close a real gap."]}, "run_times": {"this_property": ["HSE06 single point with band energies, 3 runs (20 atoms): from 18 s (24 k-points, bands at 5 k-points) to 28 s (60 k-points, bands at 6 k-points) on 16 vCPUs (AMD EPYC), summing to 71 s.", "HSE06+SOC single point with band energies (20 atoms, 45 k-points, bands at 2 k-points): 1.7 min on 32 vCPUs (AMD EPYC).", "Together these used 72 vCPU-minutes."]}}